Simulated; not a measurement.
{"formula": "Ba3AgSbO6", "space_group": "R-3c", "property": "relaxed structure and formation energy", "method": {"name": "r²SCAN", "program": "dft", "known_error": "On oxides and halides in our tests, it missed measured formation enthalpies by 0.07 eV per atom and volumes by 1% on average. Its competing phases and elements may have used any of our builds. Put on one zero, their energies agreed within 0.13 meV per atom in nine of ten, but about one magnetic run in fifty ended in another state."}, "notes": ["A learned potential took the relaxation's first steps, and DFT finished it. No distortion of lower symmetry was looked for, except any that an order of spins or orbitals brings, so the crystal may be unstable against one.", "The values with spin–orbit coupling rest on a further run, with no atom moved. All the others leave it out.", "The hull is built from a list of measured and predicted phases of these elements, in the same method. Most of those were relaxed by a learned potential and then loosely by DFT, which in a few left the potential's cell as it was.", "In our tests the cohesive energies of 22 transition metals missed by 0.4 eV per atom on average, and a compound carries its elements' errors in proportion.", "The formation energy is relative to fcc Ag, bcc Ba, rhombohedral Sb and O₂ molecules.", "Our list of phases has no other structure of this formula, so none was compared.", "r²SCAN puts Cu's and Ag's filled d levels too high, so such a compound's gap is typically 0.8 to 1.5 eV too narrow, and can close."], "structure": {"cell": {"a": 10.209, "c": 12.312}, "sites": [["Ag", "6a", 0, 0, 0.25], ["Ba", "18e", 0.3474, 0, 0.25], ["Sb", "6b", 0, 0, 0], ["O", "36f", 0.0161, 0.1686, 0.4051]], "relaxed_in": "r²SCAN", "before_relaxation": {"source": "a guess, made by putting other elements into another crystal's structure, and relaxing or resizing it with learned potentials", "space_group": "R-3c", "cell": {"a": 10.218, "c": 12.274}, "sites": [["Ag", "6a", 0, 0, 0.25], ["Ba", "18e", 0.3469, 0, 0.25], ["Sb", "6b", 0, 0, 0], ["O", "36f", 0.0149, 0.1679, 0.4047]]}}, "values": {"formation_energy_eV_per_atom": -2.278, "energy_above_hull_meV_per_atom": 0, "cohesive_energy_eV_per_atom": 4.88, "band_gap_eV": 2.56, "gap_is_direct": false, "least_direct_gap_eV": 2.89, "density_g_per_cm3": 6.61, "volume_Å3_per_atom": 16.84, "magnetic_order": "none", "formation_energy_with_spin_orbit_eV_per_atom": -2.274, "band_gap_with_spin_orbit_eV": 2.54, "least_direct_gap_with_spin_orbit_eV": 2.82, "dimensions_of_bonding": 3, "is_polar": false, "nearest_neighbours_Å": {"Sb–O": 2.02, "Ag–O": 2.52, "Ba–O": 2.7}, "neighbours": {"Ag": "6 O at 2.52 Å [distorted AgO₆ trigonal prism]", "Ba": "8 O at 2.70 to 2.97 Å", "Sb": "6 O at 2.02 Å [SbO₆ octahedron]", "O": "1 Sb at 2.02 Å, 1 Ag at 2.52 Å and 4 Ba at 2.70 to 2.97 Å"}, "shortest_distances_of_other_pairs_Å": {"Ag–Sb": 3.08, "Ba–Sb": 3.49, "Ag–Ba": 3.55, "Ba–Ba": 3.91}, "lowest_mixture_of_other_formulas": [{"formula": "Ba5Sb2O9(O2)", "space_group": "C2/c", "share_of_atoms": 0.409, "formation_energy_eV_per_atom": -2.439, "structure_is_by_analogy": true}, {"formula": "Ba5Sb2O10", "space_group": "Cmc2_1", "share_of_atoms": 0.386, "formation_energy_eV_per_atom": -2.533, "structure_is_by_analogy": true}, {"formula": "Ba2AgO3", "space_group": "Immm", "share_of_atoms": 0.136, "formation_energy_eV_per_atom": -2.044, "structure_is_by_analogy": true}, {"formula": "Ag", "share_of_atoms": 0.068}], "energy_above_that_mixture_meV_per_atom": -23}, "notes_on_the_results": {"notes": ["Through its 6 O, Ag shares faces with 2 Sb, edges with 9 Ba, and corners with 6 Ba. Through its 8 O, Ba shares faces with 4 Ba and 2 Sb, edges with 3 Ag and 4 Ba, and corners with 2 Ag, 4 Ba and 2 Sb. Through its 6 O, Sb shares faces with 2 Ag and 6 Ba, and corners with 6 Ba.", "The relaxed crystal is itself among the listed phases, one built by analogy with a form of NaBa₃SbO₆.", "No moments survive from a start with parallel spins.", "The band gap is indirect, from the zone-boundary point k = (0.5, 0.5, 0) to Γ. The least direct gap lies at Γ. Here k is in the reciprocal axes of the conventional cell."]}, "run_times": {"relaxation_and_ground_state": ["The learned potential PET-MAD, first guess at the structure, which DFT may not use (22 atoms): 11 s on 4 vCPUs (Intel Xeon).", "r²SCAN single point, 3 runs (22 atoms): from 11 s (3×3×3 k-mesh) to 22 s (32 k-points, spin-polarised) on 4 vCPUs (AMD EPYC), summing to 53 s.", "r²SCAN relaxation (22 atoms, 32 k-points, 5 steps): 12 s on 16 vCPUs (AMD EPYC).", "r²SCAN single point with band energies (22 atoms, 32 k-points, bands at 23 k-points): 9 s on 16 vCPUs (AMD EPYC).", "r²SCAN single point with band energies (22 atoms, 32 k-points, bands at 8 k-points): 14 s on 4 vCPUs (AMD EPYC).", "r²SCAN+SOC single point with band energies (22 atoms, 3×3×3 k-mesh, bands at 10 k-points): 16 s on 16 vCPUs (AMD EPYC).", "Together these used 15 vCPU-minutes."]}}